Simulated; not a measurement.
{"formula": "Ca2Ge", "space_group": "Pnma", "property": "relaxed structure and ground state", "method": {"name": "revPBE", "program": "dft", "in_general": "The crystal is relaxed with density functional theory in a plane-wave PAW code, using revPBE, a GGA functional, with spin. DFT starts from a learned potential's guess (PET-MAD or PET-OMat) where that lies near the starting structure, and from the starting structure too where the guess goes far. A few collinear magnetic orders are tried wherever a moment survives, and the relaxation keeps the starting symmetry unless such an order lowers it. All this is at 0 K, for perfectly ordered crystals, without zero-point energy, spin–orbit coupling, a Hubbard U or long-range dispersion forces.", "caveats": ["This is the usual orthorhombic Ca₂Ge. A hexagonal structure has also been reported, whose bonds are implausible."]}, "values": {"volume_Å3_per_atom": 29.13, "density_g_per_cm3": 2.9, "formation_energy_eV_per_atom": -0.593, "band_gap_eV": 0.37, "least_direct_gap_eV": 0.37, "magnetic_order": "none"}, "structure": {"cell": {"a": 7.777, "b": 4.9, "c": 9.175}, "sites": [["Ca", "4c", 0.0193, 0.25, 0.1755], ["Ca", "4c", 0.1521, 0.25, 0.5744], ["Ge", "4c", 0.2528, 0.25, 0.8951]], "relaxed_in": "revPBE", "starting_structure": "a calculated one from the Materials Project", "before_relaxation": {"space_group": "Pnma", "cell": {"a": 7.649, "b": 4.851, "c": 9.014}, "sites": [["Ca", "4c", 0.0182, 0.25, 0.1783], ["Ca", "4c", 0.1544, 0.25, 0.5762], ["Ge", "4c", 0.2535, 0.25, 0.8978]]}}, "notes_on_the_results": {"notes": ["Relaxed Ca₂Ge: space group Pnma, 12 atoms in the primitive cell, 29.13 Å³ per atom, 2.90 g/cm³", "Neighbours: Ca1 has 5 Ge (1 at 3.15, 2 at 3.30 and 2 at 3.63 Å) and 6 Ca (2 at 3.61, 3 at 3.66 and 1 at 3.80 Å). Ca2 has 4 Ge (2 at 3.04, 1 at 3.05 and 1 at 3.12 Å) and 8 Ca at 3.61 to 3.80 Å. Ge has 9 Ca at 3.04 to 3.63 Å.", "Formation energy: −0.593 eV per atom, from fcc Ca (space group Fm-3m) and Ge (space group Fd-3m).", "Magnetism: no moments survive from a start with parallel spins.", "Band gap (revPBE): 0.37 eV, direct, at Γ."]}, "run_times": {"this_calculation": ["revPBE single point, 4 runs (12 atoms): from 8 s (32 k-points, light settings) to 16 s (108 k-points) on 4 vCPUs (Intel Xeon), summing to 52 s.", "revPBE relaxation (12 atoms, 60 k-points, 5 steps): 14 s on 4 vCPUs (Intel Xeon).", "revPBE single point with band energies (12 atoms, 72 k-points, bands at 87 k-points): 6 s on 16 vCPUs (AMD EPYC).", "revPBE single point with band energies (12 atoms, 72 k-points, bands at 4 k-points): 15 s on 4 vCPUs (Intel Xeon).", "Together these used 7.0 vCPU-minutes."]}}